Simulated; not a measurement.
{"formula": "Ba4Sn3O10", "space_group": "I4/mmm", "property": "Seebeck coefficient against doping and temperature", "of": {"carriers": "holes"}, "method": {"name": "Boltzmann equation at a constant relaxation time, on HSE06's bands with spin–orbit coupling, as our own script fitted them to its levels and r²SCAN's", "program": "The DFT code and BoltzTraP2 26.3.1", "known_error": "In our only tests with gaps over 1 eV in r²SCAN, on three oxides and TiCoSb, whose gaps reach 2.2 eV, it fell short of all 14 measured coefficients, typically by a third. Our checks add no k-points between the lines that a note describes, so a value can occasionally be off by several times what they show, above all where many bands cross near an edge, as in a supercell."}, "notes": ["Each mass is that of one parabolic band with as many holes and the same conductivity or Seebeck coefficient.", "The values without an axis are for grains of all orientations side by side.", "While one sign of carrier conducts, the coefficient depends on how the relaxation time changes with energy, and not on its length. The second set of values has scattering in proportion to the density of states, which in doped crystals missed measurements by more, nearly always falling short, and sometimes had the wrong sign.", "The highest power factor is sought among the dopings of 10¹⁷ to 10²¹ per cm³ that give the coefficient the carriers' own sign, and leave the Fermi level within 0.5 eV of the gap.", "Doping only moves the Fermi level in the static crystal's bands, which is crude at 10²¹ per cm³. Phonon drag and polarons are left out, and whether the crystal can be so doped or so heated isn't calculated.", "The remaining notes are on the crystal's structure and ground state.", "The gap of an oxide of Zn, Cd, In or tetravalent Sn in r²SCAN is often half the real one."], "values": {"net_doping_per_cm3": [1e+18, 1e+19, 1e+20, 1e+21], "seebeck_coefficient_microvolt_per_K": {"300 K": [758, 560, 362, 164], "600 K": [816, 618, 419, 222], "900 K": [861, 662, 464, 268]}, "seebeck_coefficient_with_scattering_by_density_of_states_microvolt_per_K": {"300 K": [756, 558, 361, 173], "600 K": [806, 608, 409, 209], "900 K": [836, 637, 439, 240]}, "seebeck_coefficient_by_axis_microvolt_per_K": {"a": {"300 K": [780, 581, 383, 184], "600 K": [832, 634, 435, 236], "900 K": [874, 676, 477, 280]}, "c": {"300 K": [null, null, null, null], "600 K": [null, null, null, null], "900 K": [null, null, null, null]}}, "conductivity_over_relaxation_time_1e18_per_ohm_m_s": {"300 K": [null, null, null, null], "600 K": [null, null, null, null], "900 K": [null, null, null, null]}, "conductivity_over_relaxation_time_by_axis_1e18_per_ohm_m_s": {"a": {"300 K": [0.0065, 0.065, 0.65, 6.3], "600 K": [0.0058, 0.058, 0.58, 5.7], "900 K": [0.0051, 0.051, 0.51, 5.0]}, "c": {"300 K": [null, null, null, null], "600 K": [null, null, null, null], "900 K": [null, null, null, null]}}, "fermi_level_below_the_valence_band_top_eV": {"300 K": [-0.18, -0.12, -0.06, 0.01], "600 K": [-0.4, -0.28, -0.16, -0.03], "900 K": [-0.64, -0.46, -0.28, -0.09]}, "conductivity_mass_in_electron_masses": {"300 K": [null, null, null, null], "600 K": [null, null, null, null], "900 K": [null, null, null, null]}, "seebeck_mass_in_electron_masses": {"300 K": [7.8, 7.8, 7.7, 7.0], "600 K": [6.1, 6.1, 6.1, 5.8], "900 K": [5.7, 5.7, 5.7, 5.6]}, "highest_power_factor_over_relaxation_time_1e10_W_per_m_K2_s": {"300 K": null, "600 K": null, "900 K": null}, "doping_at_that_power_factor_per_cm3": {"300 K": null, "600 K": null, "900 K": null}, "seebeck_coefficient_at_that_power_factor_microvolt_per_K": {"300 K": null, "600 K": null, "900 K": null}, "gap_of_these_bands_eV": 3.14}, "structure": {"cell": {"a": 4.143, "c": 29.83}, "sites": [["Ba", "4e", 0, 0, 0.2969], ["Ba", "4e", 0, 0, 0.4313], ["Sn", "2a", 0, 0, 0], ["Sn", "4e", 0, 0, 0.1387], ["O", "4c", 0, 0.5, 0], ["O", "4e", 0, 0, 0.0692], ["O", "4e", 0, 0, 0.2078], ["O", "8g", 0, 0.5, 0.1379]], "relaxed_in": "r²SCAN", "starting_structure": "a calculated one from the Alexandria database"}, "ground_state": {"method": "r²SCAN", "program": "dft", "energy_above_hull_meV_per_atom": 0, "magnetic_order": "none"}, "notes_on_the_results": {"notes": ["The bands are r²SCAN's, corrected by a fit to HSE06's own levels at 36 k-points. Near the edges the fit misses a point that is left out of it by about 7 meV, on average.", "The bands have a gap of 3.14 eV.", "The sums count the calculated bands' states within 1.2 eV of the band edges, with BoltzTraP2's limit on the Fermi function's argument (fd._FD_XMAX) set to 60. For the second set, our script finds the mean squared velocity at each energy in bins of 0.005 meV, on up to eight randomly shifted k-meshes.", "BoltzTraP2 interpolated the bands from 132 k-points that symmetry leaves distinct, and misses further points near the edges by about 4 meV. The crystal's lattice planes lie up to 14.9 Å apart, so each k-point near a band edge was put on a line of 12 across the zone, at right angles to those planes. As a check, the sums were repeated with lines of half as many, and with a Fourier series that is smoother from one line to the next, each time with other random shifts. That changes the given tables of Seebeck coefficients and conductivities by 5% or less, with a coefficient's size taken as at least 86 μV/K and at most 500. Any that it changes by over 5%, or doesn't give, is null, as is an axis's coefficient wherever its conductivity is. So is any mass or power factor that rests on one, or itself changes by over 10%, or whose best doping isn't settled."]}, "run_times": {"this_property": ["r²SCAN+SOC single point with band energies, 5 runs (17 atoms, 49 k-points): from 10 s (bands at 7 k-points) to 34 s (bands at 94 k-points) on 16 vCPUs, summing to 1.8 min.", "Gaussian-process model of a hybrid's correction to the bands, 3 runs: 1 to 2 s each on 4 vCPUs (AMD EPYC), summing to 4 s.", "HSE06+SOC single point with band energies, 3 runs (17 atoms, 25 k-points, light settings): from 76 s (bands at 9 k-points) to 96 s (bands at 12 k-points) on 32 vCPUs (AMD EPYC), summing to 4.3 min.", "BoltzTraP2, band interpolation and Boltzmann transport, 3 runs (17 atoms, 17 bands): from 36 s (80 irreducible k-points) to 40 s (132 irreducible k-points) on 4 vCPUs (AMD EPYC), summing to 1.9 min.", "Together these used 2.9 vCPU-hours."]}}